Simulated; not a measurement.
{"material": "amorphous Hf₀.₇Si₀.₃O₁.₇₁N₀.₁₉ on 4H-SiC", "family": "amorphous insulators on GaN and silicon carbide", "design": {"channel": "4H-SiC", "host": "Hf", "guest": "Si", "share": 0.3, "nitrogen": 0.1}, "what": "one periodic stack of amorphous Hf₀.₇Si₀.₃O₁.₇₁N₀.₁₉ and 4H-SiC(0001), with two interfaces", "formula": "Hf24C120H24N8O68Si130", "method": "Quenched from the melt with the learned potential PET-MAD, and partly relaxed in r²SCAN with the channel's inner planes held. The barriers use this stack's line-up, HSE06 edges for the channel, and dielectric-dependent PBE0 edges for the vibrating glass. The channel is two mirrored halves, whose backs are capped with hydrogen and face each other across a gap.", "check_against_measurements": {"summary": "Barriers for holes were compared with 18 photoemission values from three groups, mostly of simple oxides on GaN. A change of insulator within one group's values was 0.63 eV off, against 1.03 eV for predicting no change, but among the metal oxides alone it was hardly better than predicting no change. Barriers for electrons failed the same check (1.6 eV off, no better than no change), and oxynitrides, the interface's own dipole and the other properties are unchecked.", "properties": {"barrier for holes": {"bar": "missed, with an error in a change of 0.63 eV, where 0.5 was allowed and predicting no change gives 1.03", "least_change_taken_as_resolved": "0.65 eV"}}, "failed": {"barrier for electrons": "an error in a change of 1.63 eV, against a bar of 0.50 and 1.60 for predicting no change"}}, "known_limit": "Against 12 measured cases on GaN and SiC, ten of this method's conduction edges were within about 0.8 eV, as often high as low. MgO's was about 3 eV too low, and that of an oxide of Al and Ti 1.5 eV too high. So a change in the barrier for electrons between insulators was no better than predicting none.", "caveats": ["By our own rule, a cell is partly crystallised if its cations' strongest Bragg peak is over half a perfect crystal's. Glassy ones have 0.15 to 0.4 of it, and some lie between.", "The hybrid's gaps of these glasses can miss those of real films by about 2 eV either way. Silica's is 9.9 eV against a measured 8.9 (Afanas'ev and Stesmans, 2000), and MgO's barriers on GaN are 2.3 eV for holes and 0.1 for electrons, against a measured 1.2 and 2.8 (Supardan and colleagues, 2019)."], "against_photoemission": "This very pair wasn't compared. In the check's HfO₂ on 4H-SiC, the insulator's conduction edge over the channel's valence edge is 0.23 eV above one group's measured value, and the barrier for holes is 0.57 eV above one group's measured value. Nitrogen moves the valence edge, and this design may miss by another amount.", "quench_ps": 13.8, "partly_crystallised": false, "strongest_bragg_peak_of_the_cations": 0.327, "barriers_ev": {"electrons": 1.341, "holes": 1.652}, "r2scan_gap_at_one_k_point_ev": 1.87, "largest_force_left_ev_angstrom": 0.05, "structure_from_learned_potential": {"lattice_angstrom": [[9.228, 5.328, 0.0], [-9.228, 5.328, 0.0], [0.0, 0.0, 44.994]], "sites_fractional": [["Si", 0.9975, 0.5044, 0.6091], ["Si", 0.1671, 0.8335, 0.6092], ["Si", 0.0002, 0.0033, 0.6085], ["Si", 0.1686, 0.3389, 0.6086], ["Si", 0.331, 0.6676, 0.607], ["Si", 0.3323, 0.1672, 0.6092], ["Si", 0.4983, 0.5009, 0.609], ["Si", 0.6617, 0.8306, 0.6102], ["Si", 0.4999, 0.0013, 0.6091], ["Si", 0.6656, 0.3342, 0.6092], ["Si", 0.8284, 0.6681, 0.6105], ["Si", 0.8382, 0.1733, 0.6102], ["C", 0.1646, 0.6685, 0.5938], ["C", 0.3324, 0.0006, 0.5955], ["C", 0.1664, 0.1692, 0.5949], ["C", 0.3337, 0.5022, 0.5944], ["C", 0.4992, 0.8352, 0.5951], ["C", 0.499, 0.3332, 0.5956], ["C", 0.6652, 0.6676, 0.5948], ["C", 0.8314, 0.0015, 0.5966], ["C", 0.6685, 0.1686, 0.5957], ["C", 0.8298, 0.5018, 0.5955], ["C", 0.9992, 0.8343, 0.5963], ["C", 0.0011, 0.3379, 0.5953], ["Si", 0.166, 0.667, 0.5526], ["Si", 0.3329, 0.9998, 0.5533], ["Si", 0.1666, 0.1671, 0.5531], ["Si", 0.3334, 0.5003, 0.5528], ["Si", 0.5001, 0.8337, 0.5531], ["Si", 0.5, 0.3333, 0.5533], ["Si", 0.6665, 0.6668, 0.5533], ["Si", 0.8327, 0.0002, 0.5537], ["Si", 0.6674, 0.1672, 0.5534], ["Si", 0.8324, 0.5004, 0.5534], ["Si", 0.9997, 0.8331, 0.5535], ["Si", 0.0001, 0.3341, 0.5533], ["C", 0.1667, 0.5, 0.5392], ["C", 0.3333, 0.8333, 0.5392], ["C", 0.1667, 1.0, 0.5392], ["C", 0.3333, 0.3333, 0.5392], ["C", 0.5, 0.6667, 0.5392], ["C", 0.5, 0.1667, 0.5392], ["C", 0.6667, 0.5, 0.5392], ["C", 0.8333, 0.8333, 0.5392], ["C", 0.6667, 1.0, 0.5392], ["C", 0.8333, 0.3333, 0.5392], ["C", 0.0, 0.6667, 0.5392], ["C", 0.0, 0.1667, 0.5392], ["Si", 0.1667, 0.5, 0.4971], ["Si", 0.3333, 0.8333, 0.4971], ["Si", 0.1667, 1.0, 0.4971], ["Si", 0.3333, 0.3333, 0.4971], ["Si", 0.5, 0.6667, 0.4971], ["Si", 0.5, 0.1667, 0.4971], ["Si", 0.6667, 0.5, 0.4971], ["Si", 0.8333, 0.8333, 0.4971], ["Si", 0.6667, 1.0, 0.4971], ["Si", 0.8333, 0.3333, 0.4971], ["Si", 0.0, 0.6667, 0.4971], ["Si", 0.0, 0.1667, 0.4971], ["C", 0.1667, 0.6667, 0.4831], ["C", 0.3333, 0.0, 0.4831], ["C", 0.1667, 0.1667, 0.4831], ["C", 0.3333, 0.5, 0.4831], ["C", 0.5, 0.8333, 0.4831], ["C", 0.5, 0.3333, 0.4831], ["C", 0.6667, 0.6667, 0.4831], ["C", 0.8333, 0.0, 0.4831], ["C", 0.6667, 0.1667, 0.4831], ["C", 0.8333, 0.5, 0.4831], ["C", 0.0, 0.8333, 0.4831], ["C", 0.0, 0.3333, 0.4831], ["Si", 0.1667, 0.6667, 0.4412], ["Si", 0.3333, 0.0, 0.4412], ["Si", 0.1667, 0.1667, 0.4412], ["Si", 0.3333, 0.5, 0.4412], ["Si", 0.5, 0.8333, 0.4412], ["Si", 0.5, 0.3333, 0.4412], ["Si", 0.6667, 0.6667, 0.4412], ["Si", 0.8333, 0.0, 0.4412], ["Si", 0.6667, 0.1667, 0.4412], ["Si", 0.8333, 0.5, 0.4412], ["Si", 0.0, 0.8333, 0.4412], ["Si", 0.0, 0.3333, 0.4412], ["C", 1.0, 0.5, 0.4273], ["C", 0.1667, 0.8333, 0.4273], ["C", 0.0, 0.0, 0.4273], ["C", 0.1667, 0.3333, 0.4273], ["C", 0.3333, 0.6667, 0.4273], ["C", 0.3333, 0.1667, 0.4273], ["C", 0.5, 0.5, 0.4273], ["C", 0.6667, 0.8333, 0.4273], ["C", 0.5, 1.0, 0.4273], ["C", 0.6667, 0.3333, 0.4273], ["C", 0.8333, 0.6667, 0.4273], ["C", 0.8333, 0.1667, 0.4273], ["Si", 1.0, 0.5, 0.3852], ["Si", 0.1667, 0.8333, 0.3852], ["Si", 0.0, 0.0, 0.3852], ["Si", 0.1667, 0.3333, 0.3852], ["Si", 0.3333, 0.6667, 0.3852], ["Si", 0.3333, 0.1667, 0.3852], ["Si", 0.5, 0.5, 0.3852], ["Si", 0.6667, 0.8333, 0.3852], ["Si", 0.5, 1.0, 0.3852], ["Si", 0.6667, 0.3333, 0.3852], ["Si", 0.8333, 0.6667, 0.3852], ["Si", 0.8333, 0.1667, 0.3852], ["C", 0.1667, 0.6667, 0.3712], ["C", 0.3333, 0.0, 0.3712], ["C", 0.1667, 0.1667, 0.3712], ["C", 0.3333, 0.5, 0.3712], ["C", 0.5, 0.8333, 0.3712], ["C", 0.5, 0.3333, 0.3712], ["C", 0.6667, 0.6667, 0.3712], ["C", 0.8333, 0.0, 0.3712], ["C", 0.6667, 0.1667, 0.3712], ["C", 0.8333, 0.5, 0.3712], ["C", 0.0, 0.8333, 0.3712], ["C", 0.0, 0.3333, 0.3712], ["H", 0.1667, 0.6667, 0.3474], ["H", 0.3333, 0.0, 0.3474], ["H", 0.1667, 0.1667, 0.3474], ["H", 0.3333, 0.5, 0.3474], ["H", 0.5, 0.8333, 0.3474], ["H", 0.5, 0.3333, 0.3474], ["H", 0.6667, 0.6667, 0.3474], ["H", 0.8333, 0.0, 0.3474], ["H", 0.6667, 0.1667, 0.3474], ["H", 0.8333, 0.5, 0.3474], ["H", 0.0, 0.8333, 0.3474], ["H", 0.0, 0.3333, 0.3474], ["Si", 0.9973, 0.5052, 0.0016], ["Si", 0.1603, 0.8302, 0.9998], ["Si", 0.0038, 0.0027, 0.9984], ["Si", 0.1614, 0.3355, 0.9978], ["Si", 0.3254, 0.6659, 0.999], ["Si", 0.3374, 0.1749, 0.9972], ["Si", 0.4954, 0.4993, 0.0005], ["Si", 0.6693, 0.8308, 0.9985], ["Si", 0.4987, 0.0014, 0.0068], ["Si", 0.6659, 0.3418, 0.9996], ["Si", 0.8317, 0.6684, 0.0029], ["Si", 0.8343, 0.1704, 0.9986], ["C", 0.1652, 0.6694, 0.0151], ["C", 0.3307, 0.0017, 0.0122], ["C", 0.1686, 0.1708, 0.0122], ["C", 0.3284, 0.501, 0.0131], ["C", 0.5005, 0.8333, 0.0119], ["C", 0.4986, 0.3343, 0.0144], ["C", 0.6637, 0.6674, 0.0153], ["C", 0.8333, 0.0014, 0.0119], ["C", 0.666, 0.1705, 0.0126], ["C", 0.8306, 0.5014, 0.0155], ["C", 0.9993, 0.836, 0.0145], ["C", 0.9973, 0.3357, 0.0138], ["Si", 0.1661, 0.6666, 0.0563], ["Si", 0.3323, 0.0007, 0.056], ["Si", 0.1674, 0.1681, 0.0549], ["Si", 0.3316, 0.4995, 0.0553], ["Si", 0.5003, 0.8324, 0.056], ["Si", 0.4995, 0.3337, 0.0559], ["Si", 0.6662, 0.6669, 0.0564], ["Si", 0.8339, 0.0001, 0.055], ["Si", 0.6673, 0.1681, 0.0562], ["Si", 0.8326, 0.5002, 0.0567], ["Si", 0.9999, 0.8339, 0.0562], ["Si", 0.0001, 0.3336, 0.0557], ["C", 0.1667, 0.5, 0.0698], ["C", 0.3333, 0.8333, 0.0698], ["C", 0.1667, 1.0, 0.0698], ["C", 0.3333, 0.3333, 0.0698], ["C", 0.5, 0.6667, 0.0698], ["C", 0.5, 0.1667, 0.0698], ["C", 0.6667, 0.5, 0.0698], ["C", 0.8333, 0.8333, 0.0698], ["C", 0.6667, 1.0, 0.0698], ["C", 0.8333, 0.3333, 0.0698], ["C", 0.0, 0.6667, 0.0698], ["C", 0.0, 0.1667, 0.0698], ["Si", 0.1667, 0.5, 0.1119], ["Si", 0.3333, 0.8333, 0.1119], ["Si", 0.1667, 1.0, 0.1119], ["Si", 0.3333, 0.3333, 0.1119], ["Si", 0.5, 0.6667, 0.1119], ["Si", 0.5, 0.1667, 0.1119], ["Si", 0.6667, 0.5, 0.1119], ["Si", 0.8333, 0.8333, 0.1119], ["Si", 0.6667, 1.0, 0.1119], ["Si", 0.8333, 0.3333, 0.1119], ["Si", 0.0, 0.6667, 0.1119], ["Si", 0.0, 0.1667, 0.1119], ["C", 0.1667, 0.6667, 0.1259], ["C", 0.3333, 0.0, 0.1259], ["C", 0.1667, 0.1667, 0.1259], ["C", 0.3333, 0.5, 0.1259], ["C", 0.5, 0.8333, 0.1259], ["C", 0.5, 0.3333, 0.1259], ["C", 0.6667, 0.6667, 0.1259], ["C", 0.8333, 0.0, 0.1259], ["C", 0.6667, 0.1667, 0.1259], ["C", 0.8333, 0.5, 0.1259], ["C", 0.0, 0.8333, 0.1259], ["C", 0.0, 0.3333, 0.1259], ["Si", 0.1667, 0.6667, 0.1679], ["Si", 0.3333, 0.0, 0.1679], ["Si", 0.1667, 0.1667, 0.1679], ["Si", 0.3333, 0.5, 0.1679], ["Si", 0.5, 0.8333, 0.1679], ["Si", 0.5, 0.3333, 0.1679], ["Si", 0.6667, 0.6667, 0.1679], ["Si", 0.8333, 0.0, 0.1679], ["Si", 0.6667, 0.1667, 0.1679], ["Si", 0.8333, 0.5, 0.1679], ["Si", 0.0, 0.8333, 0.1679], ["Si", 0.0, 0.3333, 0.1679], ["C", 1.0, 0.5, 0.1818], ["C", 0.1667, 0.8333, 0.1818], ["C", 0.0, 0.0, 0.1818], ["C", 0.1667, 0.3333, 0.1818], ["C", 0.3333, 0.6667, 0.1818], ["C", 0.3333, 0.1667, 0.1818], ["C", 0.5, 0.5, 0.1818], ["C", 0.6667, 0.8333, 0.1818], ["C", 0.5, 1.0, 0.1818], ["C", 0.6667, 0.3333, 0.1818], ["C", 0.8333, 0.6667, 0.1818], ["C", 0.8333, 0.1667, 0.1818], ["Si", 1.0, 0.5, 0.2238], ["Si", 0.1667, 0.8333, 0.2238], ["Si", 0.0, 0.0, 0.2238], ["Si", 0.1667, 0.3333, 0.2238], ["Si", 0.3333, 0.6667, 0.2238], ["Si", 0.3333, 0.1667, 0.2238], ["Si", 0.5, 0.5, 0.2238], ["Si", 0.6667, 0.8333, 0.2238], ["Si", 0.5, 1.0, 0.2238], ["Si", 0.6667, 0.3333, 0.2238], ["Si", 0.8333, 0.6667, 0.2238], ["Si", 0.8333, 0.1667, 0.2238], ["C", 0.1667, 0.6667, 0.2379], ["C", 0.3333, 0.0, 0.2379], ["C", 0.1667, 0.1667, 0.2379], ["C", 0.3333, 0.5, 0.2379], ["C", 0.5, 0.8333, 0.2379], ["C", 0.5, 0.3333, 0.2379], ["C", 0.6667, 0.6667, 0.2379], ["C", 0.8333, 0.0, 0.2379], ["C", 0.6667, 0.1667, 0.2379], ["C", 0.8333, 0.5, 0.2379], ["C", 0.0, 0.8333, 0.2379], ["C", 0.0, 0.3333, 0.2379], ["H", 0.1667, 0.6667, 0.2616], ["H", 0.3333, 0.0, 0.2616], ["H", 0.1667, 0.1667, 0.2616], ["H", 0.3333, 0.5, 0.2616], ["H", 0.5, 0.8333, 0.2616], ["H", 0.5, 0.3333, 0.2616], ["H", 0.6667, 0.6667, 0.2616], ["H", 0.8333, 0.0, 0.2616], ["H", 0.6667, 0.1667, 0.2616], ["H", 0.8333, 0.5, 0.2616], ["H", 0.0, 0.8333, 0.2616], ["H", 0.0, 0.3333, 0.2616], ["O", 0.8204, 0.3303, 0.6926], ["N", 0.091, 0.0763, 0.7926], ["Hf", 0.4844, 0.3475, 0.7265], ["Hf", 0.3614, 0.2356, 0.7943], ["O", 0.2774, 0.4488, 0.8492], ["Hf", 0.4598, 0.6172, 0.7614], ["O", 0.1396, 0.3333, 0.9617], ["O", 0.6705, 0.8006, 0.962], ["O", 0.168, 0.0456, 0.8899], ["O", 0.0343, 0.7801, 0.8132], ["O", 0.9946, 0.7008, 0.9165], ["Si", 0.1679, 0.6648, 0.6581], ["O", 0.2659, 0.1818, 0.8374], ["O", 0.8535, 0.1928, 0.6466], ["O", 0.9801, 0.6962, 0.7002], ["O", 0.6143, 0.85, 0.8766], ["O", 0.01, 0.0117, 0.6456], ["N", 0.8231, 0.9713, 0.7546], ["O", 0.3621, 0.3714, 0.9053], ["Hf", 0.3985, 0.0302, 0.7466], ["O", 0.219, 0.9001, 0.8553], ["O", 0.7217, 0.2484, 0.8448], ["O", 0.6907, 0.3549, 0.9078], ["O", 0.9932, 0.5879, 0.7512], ["O", 0.9142, 0.9899, 0.8418], ["Hf", 0.9494, 0.8505, 0.6779], ["O", 0.0132, 0.4673, 0.9158], ["Hf", 0.2426, 0.4871, 0.7027], ["Hf", 0.9259, 0.1351, 0.8036], ["Si", 0.3199, 0.5801, 0.8265], ["O", 0.5489, 0.32, 0.8139], ["O", 0.9628, 0.5118, 0.8505], ["N", 0.8188, 0.6716, 0.6491], ["Hf", 0.0558, 0.464, 0.7716], ["O", 0.0177, 0.9995, 0.9626], ["O", 0.0358, 0.2564, 0.7647], ["O", 0.7746, 0.1339, 0.9029], ["Hf", 0.8302, 0.5104, 0.6746], ["Hf", 0.6403, 0.2208, 0.794], ["O", 0.9745, 0.2605, 0.8402], ["O", 0.1921, 0.6368, 0.6922], ["O", 0.148, 0.8236, 0.964], ["Si", 0.3043, 0.9997, 0.8859], ["O", 0.3096, 0.6645, 0.6432], ["Hf", 0.6113, 0.6543, 0.6753], ["Hf", 0.9843, 0.2807, 0.9311], ["O", 0.9613, 0.8297, 0.7469], ["N", 0.8696, 0.3375, 0.7966], ["Hf", 0.8427, 0.5133, 0.9333], ["O", 0.6441, 0.481, 0.6978], ["Hf", 0.0887, 0.9726, 0.831], ["Si", 0.6611, 0.6475, 0.9509], ["Si", 0.4467, 0.8077, 0.8774], ["O", 0.1704, 0.817, 0.6467], ["Hf", 0.0617, 0.9111, 0.9276], ["Hf", 0.186, 0.1897, 0.6705], ["Hf", 0.6335, 0.18, 0.8844], ["O", 0.3079, 0.3272, 0.7019], ["Si", 0.044, 0.7394, 0.7352], ["N", 0.7799, 0.8062, 0.7021], ["Hf", 0.6027, 0.1529, 0.6764], ["O", 0.3562, 0.7297, 0.8461], ["O", 0.4652, 0.1507, 0.7062], ["O", 0.0361, 0.1949, 0.8967], ["O", 0.0367, 0.2687, 0.6957], ["O", 0.8805, 0.8849, 0.9085], ["O", 0.1752, 0.3384, 0.6449], ["N", 0.5075, 0.5034, 0.9631], ["O", 0.9913, 0.5251, 0.9659], ["O", 0.0868, 0.0325, 0.7023], ["O", 0.239, 0.5229, 0.7447], ["Hf", 0.4948, 0.3461, 0.931], ["O", 0.5163, 0.8276, 0.7586], ["O", 0.3614, 0.19, 0.9612], ["O", 0.8179, 0.6647, 0.9659], ["O", 0.4937, 0.502, 0.6448], ["O", 0.5025, 0.0113, 0.6453], ["O", 0.5723, 0.2891, 0.7579], ["O", 0.704, 0.0354, 0.7994], ["O", 0.2159, 0.8496, 0.7371], ["O", 0.2869, 0.1411, 0.7485], ["O", 0.646, 0.8119, 0.646], ["O", 0.6793, 0.5748, 0.9205], ["O", 0.4036, 0.4023, 0.7634], ["Hf", 0.1271, 0.6942, 0.8351], ["Si", 0.8941, 0.3554, 0.8345], ["N", 0.0037, 0.5276, 0.6468], ["O", 0.4573, 0.9688, 0.8774], ["O", 0.6719, 0.332, 0.6465], ["O", 0.6225, 0.0928, 0.7526], ["O", 0.6643, 0.6659, 0.7544], ["Hf", 0.1833, 0.6863, 0.9318], ["Hf", 0.226, 0.274, 0.8743], ["Hf", 0.8279, 0.9916, 0.8828], ["O", 0.4577, 0.6085, 0.7074], ["O", 0.2545, 0.8998, 0.9158], ["O", 0.8346, 0.1796, 0.9627], ["O", 0.3342, 0.7065, 0.9023], ["N", 0.1799, 0.575, 0.8063], ["Hf", 0.0662, 0.0915, 0.7484], ["O", 0.4022, 0.061, 0.7908], ["O", 0.4368, 0.1676, 0.8941], ["O", 0.4518, 0.6114, 0.8051], ["Si", 0.795, 0.8096, 0.7396], ["Si", 0.6677, 0.9751, 0.7642], ["Si", 0.8751, 0.2145, 0.6832], ["O", 0.6761, 0.3603, 0.9635], ["O", 0.3078, 0.6745, 0.9636], ["O", 0.7234, 0.0725, 0.693], ["O", 0.3239, 0.1635, 0.6456]]}, "structure_after_r2scan": {"lattice_angstrom": [[9.228, 5.328, 0.0], [-9.228, 5.328, 0.0], [0.0, 0.0, 44.994]], "sites_fractional": [["Si", 0.9988, 0.5011, 0.609], ["Si", 0.1678, 0.8304, 0.6093], ["Si", 0.0011, 0.0003, 0.6088], ["Si", 0.1698, 0.3362, 0.609], ["Si", 0.3322, 0.6656, 0.6069], ["Si", 0.3336, 0.1649, 0.6091], ["Si", 0.4989, 0.4986, 0.6091], ["Si", 0.6626, 0.8281, 0.6102], ["Si", 0.5003, 0.998, 0.6088], ["Si", 0.6664, 0.3311, 0.609], ["Si", 0.8291, 0.665, 0.6106], ["Si", 0.8384, 0.1698, 0.6099], ["C", 0.1656, 0.6663, 0.5938], ["C", 0.3329, 0.9981, 0.5956], ["C", 0.1671, 0.1668, 0.5951], ["C", 0.3343, 0.5001, 0.5945], ["C", 0.5001, 0.8327, 0.595], ["C", 0.5, 0.3313, 0.5956], ["C", 0.6659, 0.6653, 0.5949], ["C", 0.8324, 0.9989, 0.5967], ["C", 0.6689, 0.1658, 0.5956], ["C", 0.8309, 0.4991, 0.5955], ["C", 0.0002, 0.832, 0.5965], ["C", 0.0019, 0.3348, 0.5954], ["Si", 0.1661, 0.6667, 0.5526], ["Si", 0.3328, 0.9993, 0.5533], ["Si", 0.1667, 0.1668, 0.5532], ["Si", 0.3335, 0.4999, 0.5529], ["Si", 0.5003, 0.8332, 0.5531], ["Si", 0.5002, 0.3331, 0.5534], ["Si", 0.6666, 0.6663, 0.5534], ["Si", 0.8329, 0.9997, 0.5538], ["Si", 0.6674, 0.1666, 0.5534], ["Si", 0.8325, 0.4999, 0.5534], ["Si", 0.9999, 0.8327, 0.5537], ["Si", 0.0004, 0.3337, 0.5534], ["C", 0.1667, 0.5, 0.5392], ["C", 0.3333, 0.8333, 0.5392], ["C", 0.1667, 1.0, 0.5392], ["C", 0.3333, 0.3333, 0.5392], ["C", 0.5, 0.6667, 0.5392], ["C", 0.5, 0.1667, 0.5392], ["C", 0.6667, 0.5, 0.5392], ["C", 0.8333, 0.8333, 0.5392], ["C", 0.6667, 1.0, 0.5392], ["C", 0.8333, 0.3333, 0.5392], ["C", 0.0, 0.6667, 0.5392], ["C", 0.0, 0.1667, 0.5392], ["Si", 0.1667, 0.5, 0.4971], ["Si", 0.3333, 0.8333, 0.4971], ["Si", 0.1667, 1.0, 0.4971], ["Si", 0.3333, 0.3333, 0.4971], ["Si", 0.5, 0.6667, 0.4971], ["Si", 0.5, 0.1667, 0.4971], ["Si", 0.6667, 0.5, 0.4971], ["Si", 0.8333, 0.8333, 0.4971], ["Si", 0.6667, 1.0, 0.4971], ["Si", 0.8333, 0.3333, 0.4971], ["Si", 0.0, 0.6667, 0.4971], ["Si", 0.0, 0.1667, 0.4971], ["C", 0.1667, 0.6667, 0.4831], ["C", 0.3333, 0.0, 0.4831], ["C", 0.1667, 0.1667, 0.4831], ["C", 0.3333, 0.5, 0.4831], ["C", 0.5, 0.8333, 0.4831], ["C", 0.5, 0.3333, 0.4831], ["C", 0.6667, 0.6667, 0.4831], ["C", 0.8333, 0.0, 0.4831], ["C", 0.6667, 0.1667, 0.4831], ["C", 0.8333, 0.5, 0.4831], ["C", 0.0, 0.8333, 0.4831], ["C", 0.0, 0.3333, 0.4831], ["Si", 0.1667, 0.6667, 0.4412], ["Si", 0.3333, 0.0, 0.4412], ["Si", 0.1667, 0.1667, 0.4412], ["Si", 0.3333, 0.5, 0.4412], ["Si", 0.5, 0.8333, 0.4412], ["Si", 0.5, 0.3333, 0.4412], ["Si", 0.6667, 0.6667, 0.4412], ["Si", 0.8333, 0.0, 0.4412], ["Si", 0.6667, 0.1667, 0.4412], ["Si", 0.8333, 0.5, 0.4412], ["Si", 0.0, 0.8333, 0.4412], ["Si", 0.0, 0.3333, 0.4412], ["C", 1.0, 0.5, 0.4273], ["C", 0.1667, 0.8333, 0.4273], ["C", 0.0, 0.0, 0.4273], ["C", 0.1667, 0.3333, 0.4273], ["C", 0.3333, 0.6667, 0.4273], ["C", 0.3333, 0.1667, 0.4273], ["C", 0.5, 0.5, 0.4273], ["C", 0.6667, 0.8333, 0.4273], ["C", 0.5, 1.0, 0.4273], ["C", 0.6667, 0.3333, 0.4273], ["C", 0.8333, 0.6667, 0.4273], ["C", 0.8333, 0.1667, 0.4273], ["Si", 1.0, 0.5, 0.3852], ["Si", 0.1667, 0.8333, 0.3852], ["Si", 0.0, 0.0, 0.3852], ["Si", 0.1667, 0.3333, 0.3852], ["Si", 0.3333, 0.6667, 0.3852], ["Si", 0.3333, 0.1667, 0.3852], ["Si", 0.5, 0.5, 0.3852], ["Si", 0.6667, 0.8333, 0.3852], ["Si", 0.5, 1.0, 0.3852], ["Si", 0.6667, 0.3333, 0.3852], ["Si", 0.8333, 0.6667, 0.3852], ["Si", 0.8333, 0.1667, 0.3852], ["C", 0.1667, 0.6667, 0.3712], ["C", 0.3333, 0.0, 0.3712], ["C", 0.1667, 0.1667, 0.3712], ["C", 0.3333, 0.5, 0.3712], ["C", 0.5, 0.8333, 0.3712], ["C", 0.5, 0.3333, 0.3712], ["C", 0.6667, 0.6667, 0.3712], ["C", 0.8333, 0.0, 0.3712], ["C", 0.6667, 0.1667, 0.3712], ["C", 0.8333, 0.5, 0.3712], ["C", 0.0, 0.8333, 0.3712], ["C", 0.0, 0.3333, 0.3712], ["H", 0.1667, 0.6667, 0.3474], ["H", 0.3333, 0.0, 0.3474], ["H", 0.1667, 0.1667, 0.3474], ["H", 0.3333, 0.5, 0.3474], ["H", 0.5, 0.8333, 0.3474], ["H", 0.5, 0.3333, 0.3474], ["H", 0.6667, 0.6667, 0.3474], ["H", 0.8333, 0.0, 0.3474], ["H", 0.6667, 0.1667, 0.3474], ["H", 0.8333, 0.5, 0.3474], ["H", 0.0, 0.8333, 0.3474], ["H", 0.0, 0.3333, 0.3474], ["Si", 0.9991, 0.5041, 0.0016], ["Si", 0.162, 0.8286, 0.0], ["Si", 0.0054, 0.0008, 0.9981], ["Si", 0.1623, 0.333, 0.9978], ["Si", 0.3273, 0.6645, 0.9993], ["Si", 0.3389, 0.1724, 0.9974], ["Si", 0.4964, 0.497, 0.0], ["Si", 0.6702, 0.8282, 0.9982], ["Si", 0.4997, 1.0, 0.0064], ["Si", 0.6673, 0.3398, 0.9999], ["Si", 0.8331, 0.6667, 0.0028], ["Si", 0.835, 0.1681, 0.9985], ["C", 0.1668, 0.6678, 0.0153], ["C", 0.3318, 0.0001, 0.0126], ["C", 0.1697, 0.1689, 0.0123], ["C", 0.3298, 0.4992, 0.013], ["C", 0.5021, 0.8322, 0.0119], ["C", 0.4997, 0.3328, 0.0144], ["C", 0.6649, 0.6654, 0.0151], ["C", 0.8345, 0.9994, 0.0117], ["C", 0.6671, 0.1687, 0.0128], ["C", 0.8324, 0.5005, 0.0155], ["C", 0.0002, 0.8343, 0.0145], ["C", 0.9982, 0.3342, 0.0137], ["Si", 0.1662, 0.6663, 0.0563], ["Si", 0.3324, 0.0003, 0.0561], ["Si", 0.1677, 0.1678, 0.0548], ["Si", 0.3317, 0.499, 0.0552], ["Si", 0.5006, 0.8324, 0.056], ["Si", 0.4996, 0.3335, 0.0558], ["Si", 0.6664, 0.6665, 0.0562], ["Si", 0.8341, 0.9996, 0.0548], ["Si", 0.6672, 0.1677, 0.0562], ["Si", 0.8328, 0.5001, 0.0566], ["Si", 0.9999, 0.8335, 0.056], ["Si", 0.0002, 0.3333, 0.0555], ["C", 0.1667, 0.5, 0.0698], ["C", 0.3333, 0.8333, 0.0698], ["C", 0.1667, 1.0, 0.0698], ["C", 0.3333, 0.3333, 0.0698], ["C", 0.5, 0.6667, 0.0698], ["C", 0.5, 0.1667, 0.0698], ["C", 0.6667, 0.5, 0.0698], ["C", 0.8333, 0.8333, 0.0698], ["C", 0.6667, 1.0, 0.0698], ["C", 0.8333, 0.3333, 0.0698], ["C", 0.0, 0.6667, 0.0698], ["C", 0.0, 0.1667, 0.0698], ["Si", 0.1667, 0.5, 0.1119], ["Si", 0.3333, 0.8333, 0.1119], ["Si", 0.1667, 1.0, 0.1119], ["Si", 0.3333, 0.3333, 0.1119], ["Si", 0.5, 0.6667, 0.1119], ["Si", 0.5, 0.1667, 0.1119], ["Si", 0.6667, 0.5, 0.1119], ["Si", 0.8333, 0.8333, 0.1119], ["Si", 0.6667, 1.0, 0.1119], ["Si", 0.8333, 0.3333, 0.1119], ["Si", 0.0, 0.6667, 0.1119], ["Si", 0.0, 0.1667, 0.1119], ["C", 0.1667, 0.6667, 0.1259], ["C", 0.3333, 0.0, 0.1259], ["C", 0.1667, 0.1667, 0.1259], ["C", 0.3333, 0.5, 0.1259], ["C", 0.5, 0.8333, 0.1259], ["C", 0.5, 0.3333, 0.1259], ["C", 0.6667, 0.6667, 0.1259], ["C", 0.8333, 0.0, 0.1259], ["C", 0.6667, 0.1667, 0.1259], ["C", 0.8333, 0.5, 0.1259], ["C", 0.0, 0.8333, 0.1259], ["C", 0.0, 0.3333, 0.1259], ["Si", 0.1667, 0.6667, 0.1679], ["Si", 0.3333, 0.0, 0.1679], ["Si", 0.1667, 0.1667, 0.1679], ["Si", 0.3333, 0.5, 0.1679], ["Si", 0.5, 0.8333, 0.1679], ["Si", 0.5, 0.3333, 0.1679], ["Si", 0.6667, 0.6667, 0.1679], ["Si", 0.8333, 0.0, 0.1679], ["Si", 0.6667, 0.1667, 0.1679], ["Si", 0.8333, 0.5, 0.1679], ["Si", 0.0, 0.8333, 0.1679], ["Si", 0.0, 0.3333, 0.1679], ["C", 1.0, 0.5, 0.1818], ["C", 0.1667, 0.8333, 0.1818], ["C", 0.0, 0.0, 0.1818], ["C", 0.1667, 0.3333, 0.1818], ["C", 0.3333, 0.6667, 0.1818], ["C", 0.3333, 0.1667, 0.1818], ["C", 0.5, 0.5, 0.1818], ["C", 0.6667, 0.8333, 0.1818], ["C", 0.5, 1.0, 0.1818], ["C", 0.6667, 0.3333, 0.1818], ["C", 0.8333, 0.6667, 0.1818], ["C", 0.8333, 0.1667, 0.1818], ["Si", 1.0, 0.5, 0.2238], ["Si", 0.1667, 0.8333, 0.2238], ["Si", 0.0, 0.0, 0.2238], ["Si", 0.1667, 0.3333, 0.2238], ["Si", 0.3333, 0.6667, 0.2238], ["Si", 0.3333, 0.1667, 0.2238], ["Si", 0.5, 0.5, 0.2238], ["Si", 0.6667, 0.8333, 0.2238], ["Si", 0.5, 1.0, 0.2238], ["Si", 0.6667, 0.3333, 0.2238], ["Si", 0.8333, 0.6667, 0.2238], ["Si", 0.8333, 0.1667, 0.2238], ["C", 0.1667, 0.6667, 0.2379], ["C", 0.3333, 0.0, 0.2379], ["C", 0.1667, 0.1667, 0.2379], ["C", 0.3333, 0.5, 0.2379], ["C", 0.5, 0.8333, 0.2379], ["C", 0.5, 0.3333, 0.2379], ["C", 0.6667, 0.6667, 0.2379], ["C", 0.8333, 0.0, 0.2379], ["C", 0.6667, 0.1667, 0.2379], ["C", 0.8333, 0.5, 0.2379], ["C", 0.0, 0.8333, 0.2379], ["C", 0.0, 0.3333, 0.2379], ["H", 0.1667, 0.6667, 0.2616], ["H", 0.3333, 0.0, 0.2616], ["H", 0.1667, 0.1667, 0.2616], ["H", 0.3333, 0.5, 0.2616], ["H", 0.5, 0.8333, 0.2616], ["H", 0.5, 0.3333, 0.2616], ["H", 0.6667, 0.6667, 0.2616], ["H", 0.8333, 0.0, 0.2616], ["H", 0.6667, 0.1667, 0.2616], ["H", 0.8333, 0.5, 0.2616], ["H", 0.0, 0.8333, 0.2616], ["H", 0.0, 0.3333, 0.2616], ["O", 0.8266, 0.323, 0.6925], ["N", 0.102, 0.059, 0.7927], ["Hf", 0.4909, 0.3312, 0.7264], ["Hf", 0.3722, 0.2189, 0.7947], ["O", 0.2878, 0.4339, 0.8487], ["Hf", 0.4676, 0.6013, 0.7613], ["O", 0.1404, 0.3271, 0.9618], ["O", 0.6709, 0.795, 0.9618], ["O", 0.1752, 0.0311, 0.8899], ["O", 0.0471, 0.7619, 0.8135], ["O", 0.0006, 0.693, 0.9169], ["Si", 0.1691, 0.658, 0.6583], ["O", 0.2754, 0.1636, 0.8377], ["O", 0.8513, 0.1862, 0.6465], ["O", 0.9868, 0.6836, 0.7001], ["O", 0.6217, 0.8327, 0.8779], ["O", 0.0125, 0.0059, 0.646], ["N", 0.8312, 0.9549, 0.7555], ["O", 0.3649, 0.3562, 0.9049], ["Hf", 0.4082, 0.0147, 0.7465], ["O", 0.2286, 0.8837, 0.856], ["O", 0.7346, 0.2338, 0.8456], ["O", 0.6947, 0.3425, 0.9084], ["O", 0.004, 0.5731, 0.7511], ["O", 0.9234, 0.9714, 0.8419], ["Hf", 0.9619, 0.8429, 0.6776], ["O", 0.0138, 0.4529, 0.9167], ["Hf", 0.2546, 0.4819, 0.7018], ["Hf", 0.9353, 0.1168, 0.8034], ["Si", 0.3332, 0.5664, 0.8262], ["O", 0.5591, 0.3013, 0.8145], ["O", 0.9788, 0.4946, 0.851], ["N", 0.8205, 0.6651, 0.6493], ["Hf", 0.0663, 0.4484, 0.7715], ["O", 0.0219, 0.9968, 0.9624], ["O", 0.0477, 0.2407, 0.7652], ["O", 0.781, 0.1197, 0.903], ["Hf", 0.831, 0.5006, 0.6744], ["Hf", 0.6522, 0.2065, 0.7936], ["O", 0.9852, 0.241, 0.8406], ["O", 0.1963, 0.627, 0.6921], ["O", 0.1513, 0.8202, 0.9642], ["Si", 0.3128, 0.9858, 0.8862], ["O", 0.3121, 0.6629, 0.6431], ["Hf", 0.6203, 0.6525, 0.6746], ["Hf", 0.9856, 0.2656, 0.9308], ["O", 0.9701, 0.8145, 0.747], ["N", 0.882, 0.3225, 0.7972], ["Hf", 0.8461, 0.5055, 0.9332], ["O", 0.6471, 0.4685, 0.6978], ["Hf", 0.0968, 0.9537, 0.8308], ["Si", 0.6636, 0.6428, 0.9504], ["Si", 0.4549, 0.7934, 0.8778], ["O", 0.1689, 0.8108, 0.6472], ["Hf", 0.0703, 0.9041, 0.9283], ["Hf", 0.1887, 0.1835, 0.6705], ["Hf", 0.642, 0.1692, 0.8848], ["O", 0.314, 0.3175, 0.7024], ["Si", 0.0524, 0.724, 0.7349], ["N", 0.7922, 0.7971, 0.702], ["Hf", 0.6084, 0.1443, 0.6754], ["O", 0.3697, 0.7158, 0.846], ["O", 0.4733, 0.1374, 0.7063], ["O", 0.0429, 0.1798, 0.8971], ["O", 0.0396, 0.2559, 0.6953], ["O", 0.8862, 0.8741, 0.9093], ["O", 0.1788, 0.3348, 0.6454], ["N", 0.511, 0.4984, 0.9627], ["O", 0.9957, 0.5265, 0.966], ["O", 0.098, 0.023, 0.7023], ["O", 0.248, 0.5073, 0.7442], ["Hf", 0.5002, 0.3381, 0.9311], ["O", 0.5235, 0.8116, 0.76], ["O", 0.3644, 0.1839, 0.9614], ["O", 0.8206, 0.662, 0.9657], ["O", 0.4955, 0.4986, 0.645], ["O", 0.5029, 0.0033, 0.645], ["O", 0.5802, 0.2726, 0.7579], ["O", 0.713, 0.0216, 0.7998], ["O", 0.2245, 0.8351, 0.737], ["O", 0.2971, 0.1263, 0.7486], ["O", 0.6488, 0.8086, 0.646], ["O", 0.6821, 0.5658, 0.9205], ["O", 0.4132, 0.3867, 0.7638], ["Hf", 0.1405, 0.6779, 0.8354], ["Si", 0.9063, 0.3382, 0.8349], ["N", 0.0059, 0.5222, 0.6468], ["O", 0.4676, 0.9554, 0.8782], ["O", 0.6746, 0.3262, 0.6464], ["O", 0.6317, 0.0765, 0.7527], ["O", 0.6715, 0.65, 0.7536], ["Hf", 0.1875, 0.6764, 0.9319], ["Hf", 0.2308, 0.2573, 0.8737], ["Hf", 0.8361, 0.9781, 0.8827], ["O", 0.4661, 0.6047, 0.7069], ["O", 0.2631, 0.889, 0.9165], ["O", 0.8343, 0.1756, 0.9626], ["O", 0.3365, 0.6923, 0.9021], ["N", 0.1934, 0.561, 0.8059], ["Hf", 0.0785, 0.0773, 0.7483], ["O", 0.4115, 0.0444, 0.7907], ["O", 0.4438, 0.1535, 0.8943], ["O", 0.4657, 0.5966, 0.8052], ["Si", 0.8037, 0.7954, 0.7395], ["Si", 0.6761, 0.9586, 0.7648], ["Si", 0.8791, 0.2058, 0.683], ["O", 0.679, 0.3569, 0.9638], ["O", 0.314, 0.6727, 0.9638], ["O", 0.7274, 0.0636, 0.693], ["O", 0.3271, 0.1602, 0.6456]]}, "definitions": "The barrier for holes is the channel's valence edge less the insulator's, and that for electrons is the insulator's conduction edge less the channel's. By our own rule, the glass's valence edge passes over one filled level for every 20 anions, which in oxides usually puts it 0.2 to 0.7 eV under the highest, and with nitrogen can put it further. Its conduction edge passes over up to as many empty levels that are spread over fewer than ten atoms.", "run_times": ["r²SCAN and HSE06 on the channel's crystal (8 atoms): 8 s on 16 vCPUs (Intel Xeon).", "melt, quench and vibrations of the glass with PET-MAD, 6 runs (105 atoms): 1,782 to 2,301 s each on 4 vCPUs (AMD EPYC).", "r²SCAN relaxation of the glass in the DFT code, 6 runs (105 atoms): 285 to 646 s each on 16 vCPUs (Intel Xeon).", "levels of the glass in the DFT code, once with HSE06 and twice with dielectric-dependent PBE0, 6 runs (105 atoms): 601 to 1,326 s each on 16 vCPUs (Intel Xeon).", "melt and quench of the insulator on the channel with PET-MAD, 10 runs (278 atoms): 1,133 to 2,535 s each on 16 vCPUs (AMD EPYC).", "r²SCAN relaxation of the stack in the DFT code, 10 runs (374 atoms): 211 to 961 s each on 16 vCPUs (Intel Xeon)."]}